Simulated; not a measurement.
{"formula": "Ba3Ta2O8", "space_group": "R-3m", "property": "band gap", "method": {"name": "HSE06, without phonons or spin–orbit coupling, but for the values that name the coupling", "program": "dft"}, "notes": ["The change that spin–orbit coupling makes to the gap is from HSE06 made self-consistent with it.", "Coordinates of k are in the reciprocal axes of the conventional cell."], "structure": {"cell": {"a": 6.073, "c": 21.344}, "sites": [["Ba", "3a", 0, 0, 0], ["Ba", "6c", 0, 0, 0.199], ["Ta", "6c", 0, 0, 0.4055], ["O", "6c", 0, 0, 0.3193], ["O", "18h", 0.1662, 0.8338, 0.5656]], "relaxed_in": "r²SCAN", "starting_structure": "a calculated one, made by putting other elements into a structure from the Materials Project or the Crystallography Open Database and relaxing it with the learned potential PET-OMat"}, "values": {"band_gap_eV": 6.06, "gap_type": "indirect", "valence_top_at": "zone-boundary point k = (0, 0.5, 1)", "conduction_bottom_at": "Γ", "least_direct_gap_eV": 6.11, "least_direct_gap_at": "Γ", "band_gap_with_spin_orbit_eV": 6.06, "least_direct_gap_with_spin_orbit_eV": 6.12}, "ground_state": {"method": "r²SCAN", "program": "dft", "energy_above_hull_meV_per_atom": 51, "band_gap_eV": 5.22, "band_gap_with_spin_orbit_eV": 5.21, "magnetic_order": "none"}, "notes_on_the_results": {"on_the_method": {"known_error": "In our tests on 35 oxides of early transition metals to which it gave over 4 eV, HSE06's gap was always wider than the measured one, mostly an edge of absorption, by 1.0 eV on average."}}, "run_times": {"this_property": ["HSE06 single point with band energies (13 atoms, 25 k-points, bands at 2 k-points): 11 s on 16 vCPUs (AMD EPYC).", "HSE06+SOC single point with band energies (13 atoms, 25 k-points, bands at 2 k-points): 73 s on 16 vCPUs (AMD EPYC).", "Together these used 22 vCPU-minutes."]}}